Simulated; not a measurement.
{"formula": "Ba2WO3F4", "space_group": "Cc", "property": "point defect", "of": {"defect": "Ba vacancy", "site": ["Ba", "4a", 0, 0.1181, 0]}, "method": {"name": "r²SCAN supercell at one k-point, searched from several starting structures in PBEsol, corrected for its size, and set against HSE06's band edges", "program": "VASP 6.6.1, with our DFT code for the band edges and the permittivity, and pydefect 0.10.1 for the correction", "known_error": "This sort of defect wasn't checked systematically, but donors' levels deeper than 0.1 eV were 0.4 eV from measured ones on average, and anion vacancies' 0.6 eV, and localised holes were up to 0.8 eV too deep; formation energies were 0.5 eV off for Schottky and Frenkel pairs, nearly all in halides, and a like calculation of neutral oxygen vacancies was 0.8 eV off."}, "notes": ["Its structure at a charge of +2 isn't described here, and may differ by bonds that are broken or made. Only the nearest neighbours are listed, so longer bonds may be left out. In such a compound of W, HSE06's gap may be too wide as well as too narrow, and the levels' depths err with it. The edges' error also passes into the formation energies of charged states, and of those with a shallow or localised carrier.", "The remaining notes are on the crystal's structure and ground state.", "In a wide-gap oxide of Ti, V, Nb, Ta, Mo or W, the gap in r²SCAN is typically 0 to 15% below the measured edge of absorption, by our tests.", "With spin–orbit coupling a gap in r²SCAN is usually too narrow, so it needn't be nearer the real one than the gap without."], "caution": "Some of these results are doubtful; see the notes after them.", "structure": {"cell": {"a": 11.481, "b": 9.438, "c": 7.186, "beta": 126.06}, "sites": [["Ba", "4a", 0, 0.1181, 0], ["Ba", "4a", 0.2076, 0.3246, 0.6716], ["W", "4a", 0.3827, 0.031, 0.5483], ["O", "4a", 0.0583, 0.4077, 0.1783], ["O", "4a", 0.2833, 0.1835, 0.3929], ["O", "4a", 0.3674, 0.0607, 0.7919], ["F", "4a", 0.0022, 0.1507, 0.3785], ["F", "4a", 0.1886, 0.0834, 0.893], ["F", "4a", 0.32, 0.4628, 0.0567], ["F", "4a", 0.4619, 0.1664, 0.1905]], "relaxed_in": "r²SCAN", "starting_structure": "a calculated one from the Materials Project"}, "values": {"host_band_gap_eV": 5.29, "stable_charges": null, "transition_levels": [{"charges": "+3/+2", "above_valence_band_eV": null, "below_conduction_band_eV": null}, {"charges": "+2/-1", "above_valence_band_eV": null, "below_conduction_band_eV": null}, {"charges": "-1/-2", "above_valence_band_eV": 1.85, "below_conduction_band_eV": 3.45, "kind": "hole localised at the defect"}], "formation_energy_with_fermi_level_at_valence_band_top_eV": {"+3": -0.7, "+2": null, "+1": 3.51, "0": 5.09, "-1": 6.29, "-2": 8.13}, "formation_energy_with_fermi_level_in_mid_gap_eV": 2.84, "growth_for_these_energies": {"favours_the_defect": "most", "chemical_potentials_from_elements_at_0_K_eV": {"Ba": -7.41}, "in_equilibrium_with": ["O₂ gas at 1000 K and 1 bar", "solid BaWO₂F₄ from OQMD"]}, "opposite_growth": {"chemical_potentials_from_elements_at_0_K_eV": {"Ba": -4.63}, "in_equilibrium_with": ["elemental W", "solid BaF₂ from the Materials Project", "solid BaWO₄ from the Materials Project"], "adds_to_formation_energy_eV": 2.78}, "unpaired_electrons": {"+3": 1, "+2": 0, "-1": 1, "-2": 0}, "capture_of_a_carrier": {"charge_before": -1, "captures": "electron", "zero_phonon_line_eV": 3.45, "relaxation_energy_eV": 1.64, "mean_phonon_energy_meV": 62, "huang_rhys_factor": 26.6, "classical_barrier_to_nonradiative_capture_eV": 0.49, "emission_peak_if_radiative_eV": 1.8, "emission_width_at_300_K_eV": 0.82}}, "ground_state": {"method": "r²SCAN", "program": "our DFT code", "energy_above_hull_meV_per_atom": 0, "magnetic_order": "none"}, "notes_on_the_results": {"notes": ["Charges from +4 to −2 were calculated, in a supercell of 80 atoms whose images lie 11.5 Å apart. There, at one mean-value k-point, away from Γ, VASP relaxed 77 defect structures with PBEsol, and then, with r²SCAN, the best at each charge that the defect held. A relaxation stops, often at its first step in the second functional, once it is predicted to gain under 4 meV more in the first or 8 meV in the second, and that gain is counted. One that runs out of steps may have up to 50 meV left. The size correction (after Kumagai and Oba) uses a static permittivity of 10.4 to 19.5 by axis. Of two sites it is on the one that is lowest at a charge of −2, by 0.12 eV in PBEsol. Its other charges were started only there, and on another site its levels may differ.", "Aligned by the mean electrostatic potential, HSE06's valence-band top lies 0.73 eV below r²SCAN's, and its conduction-band bottom 0.43 eV above r²SCAN's, whose gap is 4.13 eV with the supercell's settings. These values leave out spin–orbit coupling, which narrows the ground state's gap by 0.11 eV. Unless it is said below, a deep level stays put while those edges move, so its depth changes by that edge's shift.", "At the level (−1/−2) the hole is localised on a single O (one with 2 Ba and 1 W neighbours). Its energy is taken from the orbital that it empties, in the distorted cell with that orbital filled, since r²SCAN would spread it out, and moves with the valence-band top from r²SCAN to HSE06.", "At a charge of −2, its 7 nearest F (at first 2.69 to 3.01 Å away) move by 0.1 to 0.6 Å outwards, and its 3 nearest O (at first 2.83 to 2.92 Å away) move about 0.05 Å outwards. At a charge of +3, with one unpaired electron and 89% of the atoms' spin on two O, one O atom nearby moves 3.7 Å, into the empty site, and then has 1 O at 1.17 Å, while one other O atom moves 2.8 Å towards the site. At a charge of −1 the defect has the localised hole. 69% of its orbital is on one O, with 17% on another O and 8% on one F nearby. The first O's bond to W, of 1.74 Å, lengthens by 0.11 Å, and its 2 bonds to Ba, of 2.91 to 3.02 Å, lengthen by between 0.08 and 0.16 Å. Farther out, one F at 2.69 Å moves most, by 0.39 Å.", "At a charge of 0 it or the atoms near it can rearrange, but the best such structure that was found misses being stable by 0.55 eV where it comes nearest: one F atom nearby moves 2.5 Å towards the site, and then has 1 W at 1.93 Å, and two O have formed a bond of 1.46 Å.", "At a charge of −1 the defect can capture an electron from the conduction-band bottom, which frees 3.45 eV. The atoms then move, by 3.7 amu^½ Å in mass-weighted distance, and give 1.64 eV to phonons, so the emission peaks at 1.80 eV. Of that relaxation, 0.44 eV is the correction for the cell's size, mostly for the ions' polarisation beyond it. The motion and its forces are only those within the cell. By the forces that set off that motion, the phonons' mean energy is 62 meV, and so the Huang–Rhys factor is 27. That makes the band 0.75 eV wide at half its height in the cold, and 0.82 eV at 300 K. The two states' parabolas cross 0.49 eV up, which is the classical barrier to capture without light. Any error in HSE06's gap passes into these energies. Stiff modes rule the phonons' mean energy, so the Huang–Rhys factor is a lower bound. The electron is taken from its band's edge, though by this method it first traps itself in this crystal, by 0.74 eV, which would lower the zero-phonon line by as much. In our tests in GaN, this method's emission peaks were 0.15 to 0.9 eV too low.", "At a charge of +4, +3, +2 and 0 at least one starting structure didn't settle, or rearranged the whole cell, and is left out. At a charge of 0 or above, the vacancy's holes can bond the anions around it in many ways. So further starting structures brought those anions together, or moved one towards the empty site. The most promising new structures, if any, were also relaxed in r²SCAN, and count where it finds them clearly lower. A still lower one isn't ruled out.", "The closed shell at a charge of +2 came out unstable beside a stable open one, from whose structure it wasn't started. So a lower form or spin of it may have been missed, and its energy and levels aren't settled. By this method a hole also traps itself in the perfect crystal, by 1.47 eV, so no more than the rest of its depth binds it to the defect.", "These numbers aren't settled, and are only for information. The charges that came out stable are +3, −1 and −2. With the Fermi level at the valence-band top, the formation energy came out at 2.11 eV at a charge of +2. Counted from the valence-band top, the runs put the level (+3/−1) at 1.75 eV.", "With the Fermi level at the valence-band top, the formation energy is 0.83 eV at a charge of +4. By these runs that charge is never stable, and in a larger cell the defect may not keep it.", "F₂ and O₂ are taken as no richer than at 1000 K and 1 bar, and all else is at 0 K. With the Fermi level less than 0.23 eV above the valence-band top, or less than 1.23 eV below the conduction-band bottom, its energy is below zero, so it would form until it had pushed the Fermi level back."]}, "run_times": {"this_property": ["Our DFT code, r²SCAN single point (20 atoms, 32 k-points): 19 s on 4 vCPUs (Intel Xeon).", "Our DFT code, HSE06 single point with band energies (20 atoms, 18 k-points, bands at 2 k-points): 53 s on 16 vCPUs (AMD EPYC).", "Our DFT code, r²SCAN single point with band energies (20 atoms, 60 k-points, bands at 4 k-points): 28 s on 4 vCPUs (Intel Xeon).", "Our DFT code, r²SCAN DFPT Γ-point phonons, permittivity and Born charges with their ground state (20 atoms, 32 k-points, further k-points of its own for the field's response): 57 s on 16 vCPUs (AMD EPYC).", "pydefect, finite-size charge corrections, 57 runs: 1 to 3 s each on 4 vCPUs, summing to 2.2 min.", "Its runs, timed or not, include those on the perfect crystal, and any on an element, but not those behind its hull of competing phases."]}}